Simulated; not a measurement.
{"formula": "LuBiV2O8", "space_group": "I-4m2", "property": "spin–orbit splittings at the band edges", "method": {"name": "r²SCAN with spin–orbit coupling", "program": "dft", "known_error": "In our tests on 11 semiconductors with no atom heavier than tellurium, r²SCAN's split-off energies were typically 5% under the measured ones (in Carrier and Wei, arXiv:cond-mat/0403409), while its gaps are usually too narrow, and its spin splittings have had only one test against measurement (Sakano et al., arXiv:1205.3005)."}, "notes": ["The bands, and so the gap, were made self-consistent with spin–orbit coupling, with no atom moved.", "r²SCAN puts lutetium's filled 4f level too high, so it may form the valence top here or mix into it, where a real crystal's doesn't.", "Coordinates of k are in the reciprocal axes of the conventional cell."], "structure": {"cell": {"a": 7.163, "c": 6.325}, "sites": [["Lu", "2a", 0, 0, 0], ["Bi", "2c", 0, 0.5, 0.25], ["V", "2b", 0, 0, 0.5], ["V", "2d", 0, 0.5, 0.75], ["O", "8i", 0.1792, 0, 0.6778], ["O", "8i", 0.3118, 0, 0.0824]], "relaxed_in": "r²SCAN", "starting_structure": "a guess, made by putting other elements into another crystal's structure, and relaxing or resizing it with learned potentials"}, "values": {"r²SCAN_gap_without_the_coupling_eV": 2.93, "r²SCAN_gap_with_the_coupling_eV": 2.89, "valence_top_at": "zone-boundary point k = (0.5, 0.5, 0.5)", "conduction_bottom_at": "near k = (0.19, 0.17, 0.56)", "valence_spin_splitting_meV": 20, "conduction_spin_splitting_meV": 140}, "ground_state": {"method": "r²SCAN", "program": "dft", "energy_above_hull_meV_per_atom": 12, "magnetic_order": "none"}, "notes_on_the_results": {"notes": ["Without the coupling, neither edge is a threefold level that lies clear of the other bands, so no split-off energy is given.", "Spins at the valence edge: the band's two branches lie 20 meV apart, with their spins along [0 0 1]. The edge is a valley away from the k-points at which time reversal makes them meet, so it has no linear coefficient. Of such points the band comes nearest to the edge at the zone-boundary point k = (0.5, 0, 0.5), 254 meV lower, near which its branches part by 2αk, with α of 0.06 eV Å along [1 0 1], under 0.05 along [0 1 0], and next to nothing at right angles to both.", "Spins at the conduction edge: the band's two branches lie 144 meV apart. The edge is a valley away from the k-points at which time reversal makes them meet, so it has no linear coefficient.", "The remaining notes are on the crystal's structure and ground state.", "Without spin–orbit coupling, a wide gap in r²SCAN of an oxide of Bi is typically within about 10% of the measured edge of absorption."]}, "run_times": {"this_property": ["r²SCAN+SOC single point with band energies (12 atoms, 4×4×4 k-mesh, with a search for the band edges over many further k-points): 23 s on 16 vCPUs (Intel Xeon)."]}}